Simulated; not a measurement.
{"material": "amorphous Ga₀.₈La₀.₂O₁.₅ on GaN", "family": "amorphous insulators on GaN and silicon carbide", "design": {"channel": "GaN", "host": "Ga", "guest": "La", "share": 0.2, "nitrogen": 0}, "what": "one cell of amorphous Ga₀.₈La₀.₂O₁.₅", "formula": "Ga37La9O69", "method": "Quenched from the melt with the learned potential PET-MAD, which also gave the vibrations, and relaxed with its cell in r²SCAN (our DFT code). The gap with vibrations is from one snapshot, so its difference from the gap at rest is noisy. A gap is at Γ. It passes over one filled level for every 20 anions, and up to as many empty ones that are spread over fewer than ten atoms. The optical permittivity is from r²SCAN in VASP.", "check_against_measurements": {"summary": "Barriers for holes were compared with 18 photoemission values from three groups, mostly of simple oxides on GaN. A change of insulator within one group's values was 0.63 eV off, against 1.03 eV for predicting no change, but among the metal oxides alone it was hardly better than predicting no change. Barriers for electrons failed the same check (1.6 eV off, no better than no change), and oxynitrides, the interface's own dipole and the other properties are unchecked.", "properties": {"barrier for holes": {"bar": "missed, with an error in a change of 0.63 eV, where 0.5 was allowed and predicting no change gives 1.03", "least_change_taken_as_resolved": "0.65 eV"}}, "failed": {"barrier for electrons": "an error in a change of 1.63 eV, against a bar of 0.50 and 1.60 for predicting no change"}}, "known_limit": "Against 12 measured cases on GaN and SiC, ten of this method's conduction edges were within about 0.8 eV, as often high as low. MgO's was about 3 eV too low, and that of an oxide of Al and Ti 1.5 eV too high. So a change in the barrier for electrons between insulators was no better than predicting none.", "caveats": ["By our own rule, a cell is partly crystallised if its cations' strongest Bragg peak is over half a perfect crystal's. Glassy ones have 0.15 to 0.4 of it, and some lie between.", "The hybrid's gaps of these glasses can miss those of real films by about 2 eV either way. Silica's is 9.9 eV against a measured 8.9 (Afanas'ev and Stesmans, 2000), and MgO's barriers on GaN are 2.3 eV for holes and 0.1 for electrons, against a measured 1.2 and 2.8 (Supardan and colleagues, 2019)."], "quench_ps": 14.7, "partly_crystallised": false, "density_g_cm3": 5.247, "optical_permittivity_zz": 3.467, "gap_ev": {"r2scan": 3.144, "hse06": 4.245, "dielectric_dependent_pbe0": 5.356, "dielectric_dependent_pbe0_with_vibrations": 5.09}, "cations": {"Ga": {"anions_around": 4.378, "median_bond_angstrom": 1.874}, "La": {"anions_around": 6.889, "median_bond_angstrom": 2.486}}, "largest_force_left_ev_angstrom": 0.042, "structure_from_learned_potential": {"lattice_angstrom": [[11.628, 0.0, 0.0], [0.0, 11.628, 0.0], [0.0, 0.0, 11.628]], "sites_fractional": [["La", 0.6508, 0.2289, 0.473], ["Ga", 0.4008, 0.0501, 0.0761], ["Ga", 0.1377, 0.6474, 0.1804], ["Ga", 0.0546, 0.4655, 0.8075], ["Ga", 0.6875, 0.2805, 0.7683], ["O", 0.2299, 0.6893, 0.0577], ["O", 0.0988, 0.9049, 0.0549], ["O", 0.1616, 0.3398, 0.1494], ["Ga", 0.4024, 0.0937, 0.5944], ["La", 0.572, 0.9234, 0.2994], ["O", 0.963, 0.7383, 0.9342], ["O", 0.309, 0.6084, 0.8603], ["Ga", 0.2161, 0.006, 0.7481], ["O", 0.2788, 0.1777, 0.6824], ["O", 0.7828, 0.224, 0.6538], ["O", 0.355, 0.967, 0.6852], ["O", 0.269, 0.2201, 0.3228], ["O", 0.7329, 0.6075, 0.5349], ["O", 0.9572, 0.5913, 0.4069], ["Ga", 0.7778, 0.9258, 0.8809], ["O", 0.9932, 0.9534, 0.4276], ["Ga", 0.9363, 0.8533, 0.058], ["Ga", 0.6585, 0.9733, 0.6661], ["Ga", 0.8969, 0.6849, 0.284], ["O", 0.7929, 0.3329, 0.8772], ["O", 0.5527, 0.2294, 0.8279], ["La", 0.6537, 0.6197, 0.1274], ["O", 0.6732, 0.4369, 0.7263], ["O", 0.6304, 0.4065, 0.1085], ["Ga", 0.1689, 0.2929, 0.6456], ["O", 0.87, 0.9863, 0.9932], ["Ga", 0.5908, 0.1516, 0.9603], ["Ga", 0.1142, 0.0591, 0.0121], ["O", 0.5114, 0.6878, 0.9414], ["O", 0.7148, 0.1933, 0.0429], ["O", 0.0918, 0.9973, 0.6508], ["O", 0.0083, 0.7539, 0.6114], ["Ga", 0.0518, 0.9133, 0.2794], ["O", 0.3697, 0.8927, 0.025], ["Ga", 0.2935, 0.4293, 0.1678], ["O", 0.0121, 0.5548, 0.153], ["Ga", 0.5316, 0.8431, 0.0051], ["O", 0.2029, 0.8476, 0.836], ["Ga", 0.3778, 0.6103, 0.0097], ["Ga", 0.8167, 0.518, 0.4242], ["O", 0.3882, 0.0063, 0.448], ["O", 0.7684, 0.5732, 0.2848], ["O", 0.8886, 0.3284, 0.1275], ["O", 0.2047, 0.832, 0.4753], ["Ga", 0.934, 0.736, 0.7629], ["Ga", 0.9254, 0.6076, 0.0181], ["O", 0.5424, 0.0083, 0.9987], ["O", 0.1643, 0.3582, 0.794], ["O", 0.5912, 0.8335, 0.6939], ["O", 0.6761, 0.8161, 0.9213], ["O", 0.7526, 0.0618, 0.3506], ["Ga", 0.7615, 0.3553, 0.0331], ["La", 0.3514, 0.3057, 0.866], ["O", 0.7833, 0.6541, 0.7729], ["O", 0.0621, 0.752, 0.2728], ["O", 0.4154, 0.0312, 0.2307], ["O", 0.0099, 0.473, 0.9567], ["O", 0.5758, 0.7924, 0.4476], ["O", 0.827, 0.3702, 0.4735], ["O", 0.7863, 0.5316, 0.9796], ["La", 0.8475, 0.1213, 0.1669], ["O", 0.9186, 0.9341, 0.2039], ["O", 0.2394, 0.5571, 0.2617], ["Ga", 0.0716, 0.8835, 0.5484], ["Ga", 0.8962, 0.3339, 0.6102], ["Ga", 0.2841, 0.9211, 0.3599], ["O", 0.7673, 0.9113, 0.558], ["O", 0.3805, 0.8085, 0.3096], ["O", 0.0676, 0.6192, 0.7666], ["O", 0.5583, 0.2038, 0.2908], ["O", 0.3438, 0.4514, 0.0191], ["O", 0.8623, 0.7214, 0.1273], ["Ga", 0.228, 0.8349, 0.9947], ["Ga", 0.627, 0.7185, 0.7996], ["Ga", 0.7946, 0.4946, 0.8162], ["Ga", 0.186, 0.1748, 0.2009], ["O", 0.1807, 0.9986, 0.2718], ["O", 0.5979, 0.816, 0.147], ["O", 0.0195, 0.2374, 0.6277], ["La", 0.9397, 0.0866, 0.7482], ["O", 0.5717, 0.4162, 0.4973], ["O", 0.921, 0.451, 0.717], ["O", 0.0453, 0.14, 0.1296], ["O", 0.5295, 0.6239, 0.6917], ["O", 0.282, 0.6644, 0.6512], ["O", 0.4171, 0.388, 0.2527], ["O", 0.3957, 0.4117, 0.7044], ["Ga", 0.6166, 0.5184, 0.6036], ["Ga", 0.8368, 0.9472, 0.414], ["Ga", 0.3852, 0.562, 0.7286], ["Ga", 0.2013, 0.7, 0.785], ["O", 0.8077, 0.795, 0.3694], ["O", 0.1204, 0.0818, 0.8585], ["O", 0.3747, 0.6088, 0.447], ["O", 0.437, 0.2168, 0.4917], ["O", 0.4647, 0.2145, 0.0492], ["O", 0.8892, 0.8887, 0.7721], ["O", 0.5679, 0.0776, 0.595], ["Ga", 0.7185, 0.7622, 0.5023], ["Ga", 0.0246, 0.3995, 0.1006], ["O", 0.1815, 0.4186, 0.548], ["O", 0.7216, 0.0466, 0.7948], ["Ga", 0.5267, 0.3055, 0.1706], ["La", 0.3694, 0.4026, 0.4605], ["Ga", 0.4074, 0.1472, 0.3446], ["Ga", 0.3777, 0.6517, 0.2956], ["La", 0.4164, 0.7976, 0.5628], ["La", 0.129, 0.6136, 0.5061], ["O", 0.2569, 0.1197, 0.0589], ["O", 0.4487, 0.6171, 0.1594]]}, "structure_after_r2scan": {"lattice_angstrom": [[11.571, 0.063, 0.243], [0.063, 11.647, -0.158], [0.243, -0.158, 11.593]], "sites_fractional": [["La", 0.6517, 0.2259, 0.4708], ["Ga", 0.4054, 0.0535, 0.0759], ["Ga", 0.1362, 0.6478, 0.1819], ["Ga", 0.054, 0.4636, 0.8026], ["Ga", 0.6884, 0.2854, 0.7645], ["O", 0.2325, 0.691, 0.0608], ["O", 0.0962, 0.9058, 0.0612], ["O", 0.1595, 0.3421, 0.1524], ["Ga", 0.4003, 0.0947, 0.5939], ["La", 0.5715, 0.9212, 0.3034], ["O", 0.9626, 0.7415, 0.9305], ["O", 0.3078, 0.607, 0.8616], ["Ga", 0.2097, 0.9877, 0.7586], ["O", 0.2853, 0.186, 0.6763], ["O", 0.7851, 0.221, 0.6486], ["O", 0.3517, 0.9684, 0.6887], ["O", 0.2673, 0.2202, 0.3281], ["O", 0.7356, 0.6088, 0.534], ["O", 0.962, 0.5899, 0.4038], ["Ga", 0.7735, 0.9288, 0.8867], ["O", 0.9908, 0.955, 0.4324], ["Ga", 0.9327, 0.8553, 0.0616], ["Ga", 0.652, 0.9768, 0.6735], ["Ga", 0.8987, 0.6824, 0.283], ["O", 0.7967, 0.3329, 0.8694], ["O", 0.5541, 0.2339, 0.8265], ["La", 0.6556, 0.6154, 0.1305], ["O", 0.6748, 0.4401, 0.7253], ["O", 0.6312, 0.4069, 0.1044], ["Ga", 0.1713, 0.2908, 0.6393], ["O", 0.8648, 0.9859, 0.9995], ["Ga", 0.5998, 0.142, 0.9458], ["Ga", 0.115, 0.0596, 0.0209], ["O", 0.512, 0.6858, 0.9393], ["O", 0.7157, 0.1919, 0.0363], ["O", 0.091, 0.9925, 0.6581], ["O", 0.0053, 0.7539, 0.6124], ["Ga", 0.0505, 0.9178, 0.2778], ["O", 0.3706, 0.894, 0.026], ["Ga", 0.2932, 0.4293, 0.1665], ["O", 0.0098, 0.5584, 0.153], ["Ga", 0.532, 0.8409, 0.008], ["O", 0.203, 0.8427, 0.8428], ["Ga", 0.3792, 0.6084, 0.0083], ["Ga", 0.8219, 0.5158, 0.4213], ["O", 0.3881, 0.0046, 0.4499], ["O", 0.7729, 0.5699, 0.284], ["O", 0.8887, 0.3284, 0.1199], ["O", 0.2043, 0.831, 0.4777], ["Ga", 0.9297, 0.7398, 0.7626], ["Ga", 0.9277, 0.6106, 0.0149], ["O", 0.5471, 0.0044, 0.9966], ["O", 0.1632, 0.3542, 0.7904], ["O", 0.5872, 0.8366, 0.6991], ["O", 0.6769, 0.8145, 0.9209], ["O", 0.7494, 0.0621, 0.356], ["Ga", 0.7639, 0.3516, 0.0266], ["La", 0.3535, 0.3068, 0.8571], ["O", 0.7832, 0.6557, 0.7697], ["O", 0.0578, 0.7569, 0.2716], ["O", 0.4199, 0.0314, 0.2301], ["O", 0.0153, 0.4752, 0.9558], ["O", 0.575, 0.7899, 0.4494], ["O", 0.8323, 0.3687, 0.4701], ["O", 0.7897, 0.5344, 0.9755], ["La", 0.8397, 0.1246, 0.1693], ["O", 0.9143, 0.9397, 0.2106], ["O", 0.2362, 0.5597, 0.2616], ["Ga", 0.0665, 0.8831, 0.5489], ["Ga", 0.9, 0.329, 0.6032], ["Ga", 0.2825, 0.922, 0.3634], ["O", 0.7624, 0.914, 0.561], ["O", 0.3818, 0.8084, 0.3099], ["O", 0.066, 0.6157, 0.7615], ["O", 0.5641, 0.2063, 0.2844], ["O", 0.3436, 0.4509, 0.0161], ["O", 0.862, 0.7236, 0.1283], ["Ga", 0.2302, 0.8353, 0.0016], ["Ga", 0.6245, 0.7197, 0.7989], ["Ga", 0.796, 0.4982, 0.8122], ["Ga", 0.1846, 0.18, 0.2067], ["O", 0.182, 0.9979, 0.2759], ["O", 0.597, 0.8134, 0.1475], ["O", 0.0231, 0.2324, 0.6232], ["La", 0.9399, 0.0918, 0.754], ["O", 0.5775, 0.418, 0.4932], ["O", 0.924, 0.4485, 0.7111], ["O", 0.0431, 0.1408, 0.1428], ["O", 0.5303, 0.6267, 0.6892], ["O", 0.2816, 0.663, 0.6532], ["O", 0.4143, 0.3845, 0.2482], ["O", 0.4006, 0.4135, 0.6976], ["Ga", 0.6209, 0.5183, 0.6024], ["Ga", 0.8349, 0.9471, 0.4149], ["Ga", 0.3865, 0.5635, 0.7258], ["Ga", 0.1969, 0.6938, 0.7912], ["O", 0.807, 0.7945, 0.371], ["O", 0.1179, 0.0786, 0.8664], ["O", 0.3681, 0.6082, 0.4442], ["O", 0.4415, 0.2156, 0.4865], ["O", 0.4674, 0.21, 0.044], ["O", 0.8856, 0.8949, 0.7725], ["O", 0.5651, 0.0807, 0.6014], ["Ga", 0.7164, 0.7635, 0.5059], ["Ga", 0.0245, 0.4026, 0.0995], ["O", 0.1828, 0.4178, 0.5467], ["O", 0.7107, 0.0507, 0.8081], ["Ga", 0.5292, 0.3012, 0.1631], ["La", 0.3762, 0.4042, 0.4589], ["Ga", 0.4091, 0.1494, 0.3414], ["Ga", 0.374, 0.6526, 0.2944], ["La", 0.4117, 0.7983, 0.5656], ["La", 0.1293, 0.6104, 0.5078], ["O", 0.257, 0.1179, 0.0642], ["O", 0.449, 0.6141, 0.1566]]}, "run_times": ["r²SCAN and HSE06 on the channel's crystal in our DFT code (4 atoms): 11 s on 16 vCPUs (Intel Xeon).", "melt, quench and vibrations of the glass with PET-MAD, 6 runs (115 atoms): 2,805 to 3,115 s each on 4 vCPUs (AMD EPYC).", "r²SCAN relaxation of the glass in our DFT code, 6 runs (115 atoms): 160 to 260 s each on 16 vCPUs (AMD EPYC, Intel Xeon).", "levels of the glass in our DFT code, once with HSE06 and twice with dielectric-dependent PBE0, 6 runs (115 atoms): 448 to 508 s each on 16 vCPUs (AMD EPYC).", "melt and quench of the insulator on the channel with PET-MAD, 10 runs (302 atoms): 1,049 to 3,264 s each on 16 vCPUs (AMD EPYC, Intel Xeon).", "r²SCAN relaxation of the stack in our DFT code, 10 runs (392 atoms): 477 to 1,492 s each on 16 vCPUs (AMD EPYC, Intel Xeon)."]}